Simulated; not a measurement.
{"series": "The residual resistivity of Ni2Al3 (D513) with vacancies on sites of Al", "what_changes": "their number", "about": "These values are gathered from the members' own records, and the series may have further members that aren't given here. A pair of members is compared in the methods that have both. The methods disagree on it if two put it in opposite orders, each by more than any stated margin, and it's otherwise too close to tell if one is within that margin. Signs are counted likewise. A percentage is null where the mean size is within the margin. Agreement between methods doesn't show that they're right.", "quantities": [{"quantity": "the residual resistivity, in µΩ·cm", "methods_and_checks": ["The Kubo–Greenwood formula on plane-wave DFT in VASP, with our own extrapolation from an added scattering rate η to none, in three random supercells of about 200 sites, with their atoms at rest after relaxations by a learned potential and then PBEsol. The cells' scatter leaves a value unsure by several per cent or more, in all the methods alike, so close members' order is unsure. We didn't calculate whether a crystal would hold so much disorder. We compared about 680 of our results with about 3 defects for each 100 sites, in PBEsol, with the dilute limit by another method and program, which they needn't match exactly. In hosts with ample carriers, about 530 defects with no spin gave a median of 0.99 times that limit, with four fifths between 0.78 and 1.22 times, and all between 0.3 and 2.5. Another 70 weak scatterers, whose limit is under 5 µΩ·cm, gave 0.8 to 2.3 times, and 34 that were run with spin 0.2 to 1.9. In semimetals and other hosts with few carriers, 46 gave 0.1 to 3.3 times. That leaves out the cases that we call unresolved and ten whose guests lay in another place, and no larger amount was compared. The functionals share these errors, so their spread is no bound on them. This method narrowly passed its lab check on crystals. r²SCAN (or PBEsol, for three with moments) was off by a factor of 1.32 on average, where our limit for passing is 1.35, against the measured residual resistivities of 21 crystals with 2 to 26% of vacancies or solutes. It gave 0.6 to 1.3 times the measured value, but 3.5 times for one nitride whose perfect crystal is unstable. It put in the right order all ten pairs that differ only in amount, and whose measured values differ by over 20%. None had interstitials or exchanged atoms, and none was of NiAl, TiN, Ru, Mo, Rh or Ir."], "members": [{"member": "3.0 for each 100 of all its sites, which is 5% of its Al sites", "note": "In r²SCAN, PBEsol and LDA the cells differ so much that the value is over 15% unsure.", "r²SCAN": 40.7, "PBEsol": 38.0, "LDA": 37.4}, {"member": "6.0 for each 100 of all its sites, which is 10% of its Al sites", "r²SCAN": 56.4, "PBEsol": 52.8, "LDA": 52.2}, {"member": "12.0 for each 100 of all its sites, which is 20% of its Al sites", "note": "In the relaxation up to 84% of a cell's atoms on sites moved by over 0.6 Å, so the lattice has partly rebuilt itself, and the name says only how it began. A cell changed its shape by 11%, which a film's surroundings might not allow.", "r²SCAN": 70.2, "PBEsol": 65.0, "LDA": 63.5}], "agreement": {"margin": 2.0, "all methods": {"on_each_member's_sign": {"agree": 3, "disagree": 0}, "on_each_pair's_order": {"agree": 3, "disagree": 0}}, "PBEsol against r²SCAN": {"on_each_member's_sign": {"agree": 3, "disagree": 0}, "on_each_pair's_order": {"agree": 3, "disagree": 0}, "mean_difference": -3.83, "mean_absolute_difference_as_percent_of_the_mean_size": 6.9, "mean_absolute_difference_in_changes_between_members_as_percent_of_their_mean_size": 8.5}, "LDA against r²SCAN": {"on_each_member's_sign": {"agree": 3, "disagree": 0}, "on_each_pair's_order": {"agree": 3, "disagree": 0}, "mean_difference": -4.73, "mean_absolute_difference_as_percent_of_the_mean_size": 8.5, "mean_absolute_difference_in_changes_between_members_as_percent_of_their_mean_size": 11.5}}}]}